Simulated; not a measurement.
{"formula": "Y3Mg3CuAuAl", "space_group": "P-6", "property": "orbital make-up of the electronic states", "method": {"name": "r²SCAN, with Löwdin's projections of the states", "program": "our DFT code", "known_error": "In our tests on 61 crystals, our DFT code and VASP agreed within 0.05 eV on a centre and 1 point on a share nine times in ten, but another choice of orbitals often changes a share by 10 to 60% of itself, and typically moves a centre by 0.1 eV, or by 0.3 for an early metal's d and 0.7 for a metal's p."}, "notes": ["Our DFT code projects the states on free atoms' orbitals, made orthogonal by Löwdin's method, and our own script averages over energy, so counts and shares are approximate.", "A shell's centre is the mean energy of the middle 80% of its filled states, over all its element's atoms, and its marks are the means around their 10% and 90% points. Its count includes its share of the bonds, so a formally empty shell has one too.", "Energies are from the Fermi level, and states are counted down to −12 eV, or −17 for Y 4d and Al 3p. A shell may have gaps between its marks, so its centre is a mean and needn't be a level. Weight in a distant band can pull a mark far out, and the centre too.", "Densities of states are of both spins, and are converged to about 5%, except beside narrow peaks and in dips. Those at the Fermi level are averaged over about 0.1 eV, so beside a steep edge they take in its tail.", "The rest of the states lies in shells that aren't named, such as most elements' outer s, or in no orbital, as between the atoms. Most metals' empty p shells aren't projected on, so their neighbours' counts and shares take in part of that weight.", "The d shell of Y is wide enough to take in part of the neighbours' states, so its weight in the filled states and at the Fermi level can be too high.", "These states are calculated without spin–orbit coupling, which would split Au 5d."], "values": {"filled_shells": {"Y 4d": {"electrons_per_atom": 2.3, "centre_eV": -1.67, "lower_mark_eV": -4.9, "upper_mark_eV": -0.2}, "Cu 3d": {"electrons_per_atom": 9.8, "centre_eV": -3.02, "lower_mark_eV": -3.3, "upper_mark_eV": -2.6}, "Au 5d": {"electrons_per_atom": 9.6, "centre_eV": -5.15, "lower_mark_eV": -5.4, "upper_mark_eV": -4.7}, "Al 3p": {"electrons_per_atom": 2.9, "centre_eV": -1.59, "lower_mark_eV": -3.7, "upper_mark_eV": -0.3}}, "states_at_the_fermi_level_per_eV_per_atom": 0.57, "mean_states_per_eV_per_atom_in_ranges_from_the_fermi_level": {"−1.5 to 0 eV": 0.62, "−0.3 to 0 eV": 0.81, "0 to 0.3 eV": 0.53, "0 to 1.5 eV": 0.59}, "shares_at_the_fermi_level_percent": {"Y 4d": 59, "Al 3p": 10, "Au 5d": 1, "Cu 3d": 1, "the rest": 29}, "states_at_the_fermi_level_per_eV_per_atom_of_its_element": {"Y 4d": 1.01, "Cu 3d": 0.049, "Au 5d": 0.055, "Al 3p": 0.53}}, "structure": {"cell": {"a": 7.685, "c": 3.981}, "sites": [["Y", "3j", 0.0123, 0.4144, 0], ["Mg", "3k", 0.2431, 0.2386, 0.5], ["Cu", "1a", 0, 0, 0], ["Au", "1d", "1/3", "2/3", 0.5], ["Al", "1f", "2/3", "1/3", 0.5]], "relaxed_in": "r²SCAN", "starting_structure": "a calculated one from the Open Quantum Materials Database"}, "ground_state": {"method": "r²SCAN", "program": "our DFT code", "energy_above_hull_meV_per_atom": 9, "magnetic_order": "none"}, "notes_on_the_results": {"notes": ["Within 1.5 eV of the Fermi level the density of states, per eV and atom and averaged over about 0.1 eV, is highest (0.90) at +1.35 eV. Within 1.5 eV of the Fermi level it is lowest (0.36) at −1.10 eV."]}, "run_times": {"this_property": ["Our DFT code, r²SCAN single point with density of states (9 atoms, 324 k-points, 1,700-point k-mesh for the density of states): 31 s on 16 vCPUs (AMD EPYC)."]}}